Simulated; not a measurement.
{"formula": "Zr2ZnSb", "space_group": "P2_1/m", "property": "optical response and colour of a metal", "method": {"name": "r²SCAN", "program": "dft", "known_error": "In our tests on 21 metals, its reflectance near 633 nm missed the measured one by 4 percentage points in the median, but by 19 to 28 in copper, TiN and AuAl₂, and in an earlier test by 38 in VN."}, "notes": ["The spectrum is that of independent particles, without local fields or spin–orbit coupling. The free electrons' damping isn't calculated, but taken as 0.1 eV. The transitions between bands are smeared by 0.1 eV, and their lifetimes, which would smooth peaks and dips, are left out.", "A reflectance is a flat surface's at normal incidence, and the colour is that of its mirror reflection in daylight. They and ε are means over polarisations. The film is free-standing and has that mean ε, and the sunlight is AM1.5G. The sphere is far smaller than the wavelength, and a value for a range is a mean over photon energy.", "The lowest plasmon is taken as the first energy at which ε₁ rises through zero with an ε₂ under 2, or under 5 if that zero is sharp. The strongest peak of energy loss can lie far higher. Over 8 eV ε₁ often grazes zero, so the plasmon can be many eV wide, and another zero could have counted. Its energy hasn't been tested against measurement."], "values": {"unscreened_plasma_energy_of_free_electrons_eV": 3.42, "least_unscreened_plasma_energy_over_polarisations_eV": 2.56, "polarisation_of_plasmon_and_onset": "in the direction in which the crystal conducts best", "lowest_plasmon_eV": 16.39, "interband_onset_eV": null, "reflectance_percent": {"450 nm": 44, "550 nm": 45, "633 nm": 45, "650 nm": 45}, "permittivity_at_633_nm": {"ε1": 5.6, "ε2": 16}, "interband_ε2": {"0.5 eV": 29, "0.75 eV": 27, "1 eV": 22, "1.25 eV": 21, "1.5 eV": 19, "2 eV": 15, "3 eV": 13, "5 eV": 10}, "colour_CIELAB": {"L*": 73, "a*": 0, "b*": 1, "C*": 1}, "sunlight_absorbed_by_an_opaque_piece_percent": 50, "daylight_through_a_10_nm_film_percent": 28, "width_of_hyperbolic_range_eV": 0.0, "absorption_of_a_small_sphere_in_water_um2_per_um3": {"400 to 700 nm": 14, "700 to 1350 nm": 6.3}, "mean_interband_ε2_from_800_to_2500_nm": 23}, "structure": {"cell": {"a": 5.628, "b": 3.976, "c": 7.919, "beta": 110.63}, "sites": [["Zr", "2e", 0.2007, 0.25, 0.4333], ["Zr", "2e", 0.2159, 0.25, 0.9221], ["Zn", "2e", 0.6831, 0.25, 0.2949], ["Sb", "2e", 0.6613, 0.25, 0.7881]], "relaxed_in": "r²SCAN", "starting_structure": "a calculated one from the Alexandria database"}, "ground_state": {"method": "r²SCAN", "program": "dft", "energy_above_hull_meV_per_atom": 85, "magnetic_order": "none"}, "notes_on_the_results": {"notes": ["The free electrons' plasma energy is 3.42 eV (4.4 along b, 3.1 nearly perpendicular to the bc plane and 2.6 at 3° from c). The plasmon is given for light polarised in the direction in which the crystal conducts best. That polarisation's ε₁ first rises through zero at 1.14 eV, but with an ε₂ of 14 that is too damped to count as a plasmon. The lowest zero that is sharp, or has little loss, is the plasmon at 16.39 eV.", "Up to 8 eV, the mean ε₂ of the transitions between bands has a local peak of 13 at 5.8 eV. For light polarised in the direction in which the crystal conducts best, the ε₂ of the transitions between bands is already over 1 at 0.3 eV, the lowest energy that is looked at, so no onset is given. A clear window, in which it stays under 1 just above the plasmon, is looked for only where the plasmon lies under 5 eV.", "At 633 nm, depending on the polarisation, the reflectance runs from 43 to 46%, a contrast of 3 points.", "The absorption of a small sphere of it in water has no strong, clear peak between 0.5 and 5 eV, but rises to 40 μm² per μm³ by 5 eV. The sphere's plasmon needs ε₁ near −3.5 and a small ε₂.", "From 0.44 eV to 1.13 eV, ε₁ is negative for one polarisation and positive for another, and that is the widest of several such stretches. But to count as hyperbolic it has to be larger in size than ε₂ in both, and no such range is 0.05 eV wide. Within that stretch it comes nearest at 0.86 eV, where ε is −11 + 18i along b and 14 + 23i at 9° from c."]}, "run_times": {"this_property": ["r²SCAN single point with independent-particle optics (8 atoms, 336 k-points, 168-point k-mesh for the optics, 120 bands, k·p interpolation between the k-points): 2.4 min on 4 vCPUs (Intel Xeon)."]}}